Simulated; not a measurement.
{"formula": "TlPt2Se3", "space_group": "P-3m1", "property": "point defect", "of": {"defect": "I on Se's site"}, "method": {"name": "DD-RSH-CAM supercell at one k-point, with the atoms held where r²SCAN left them after a search in PBEsol, and corrected for its size", "program": "VASP 6.6.1, with our DFT code for the band gap and the permittivities, our DFT code for the step to the valence-band top, and pydefect 0.10.1 for the correction", "known_error": "Seventeen donors' levels were 0.19 eV from measured ones on average, but the six deeper than 0.1 eV were 0.4 off and the worst 1.7. Any check of this hybrid's levels against measurement, here or in the notes, used r²SCAN's step from the supercell's highest filled level to the valence-band top. None was repeated with the hybrid's own step, which is used here. That step is calculated in our DFT code, and is taken to be the same in VASP."}, "notes": ["Charges from +1 to −1 were calculated, in a supercell of 48 atoms whose images lie 9.6 Å apart. There, at one mean-value k-point, away from Γ, VASP relaxed eleven defect structures with PBEsol, and then, with r²SCAN, the best at each charge that the defect held. A relaxation stops, often at its first step in the second functional, once it is predicted to gain under 4 meV more in the first or 8 meV in the second, and that gain is counted. One that runs out of steps may have up to 50 meV left. The size correction (after Kumagai and Oba) uses a static permittivity of 18 to 20 by axis.", "This method has missed carriers that trap themselves on low-spin Co in its oxides, so it may miss one on Pt here, and a level near a band edge may in truth be deeper.", "Only the nearest neighbours are listed, so longer bonds may be left out."], "caution": "Some of these results are doubtful; see the notes after them.", "values": {"host_band_gap_eV": 0.92, "stable_charges": [1, 0], "transition_levels": [{"charges": "+1/0", "above_valence_band_eV": 0.61, "below_conduction_band_eV": 0.31}]}, "structure": {"cell": {"a": 7.465, "c": 6.019}, "sites": [["Tl", "2d", "1/3", "2/3", 0.3448], ["Pt", "1a", 0, 0, 0], ["Pt", "3e", 0.5, 0, 0], ["Se", "6i", 0.1695, 0.8305, 0.7916]], "relaxed_in": "r²SCAN", "starting_structure": "a calculated one from the Materials Project"}, "ground_state": {"method": "r²SCAN", "program": "our DFT code", "energy_above_hull_meV_per_atom": 0, "magnetic_order": "none"}, "notes_on_the_results": {"notes": ["VASP then ran DD-RSH-CAM on three of the defect's structures and on the perfect cell, with the atoms held. Those are the states that were stable in r²SCAN or might become so, and the hybrid hasn't tested any other charge. The valence-band top is the perfect cell's highest level, moved by DD-RSH-CAM's own step from its k-point to the true top, and the gap of 0.9 eV is DD-RSH-CAM's by our DFT code. These values leave out spin–orbit coupling, which narrows the ground state's gap by 0.03 eV. The step from the perfect cell's highest filled level to the valence-band top is 0.39 eV, by two DD-RSH-CAM runs in our DFT code on r²SCAN's structures: the perfect supercell at its one k-point, and the crystal's own cell on a k-mesh. Having only one k-point shifts that level, usually downwards through the exact exchange, and counting the step from it cancels that error. DD-RSH-CAM's share of exact exchange falls from 100% at short range to 6% at long range, which is the inverse of the crystal's electronic permittivity, and is half way between at 0.4 Å. Where a band edge is made of d levels whose shell isn't full, DD-RSH-CAM's gap can be far too wide: by 1 to 3 eV in the monoxides from MnO to NiO (Liu et al., 2020, J. Phys.: Condens. Matter 32, 015502). In our tests it is 0.7 eV too wide in TiO₂, whose shell is empty, and in LiCoO₂, whose cobalt has no moment, it is 6.5 eV where HSE06 gives 4.2.", "As the Fermi level rises through the gap, the defect's charge goes from +1 to 0. (+1/0) lies 0.61 eV above the valence-band top and 0.31 eV below the conduction-band bottom. No negative state was found to be stable in the gap (though the crossing (0/−1) lies only 0.01 eV inside the conduction band).", "Counting from the valence-band top, the study from r²SCAN's energies, in HSE06's gap of 1.0 eV, has (+1/0) at 0.69 eV; (0/−1) at 0.95 eV. That puts (+1/0) 0.30 eV and (0/−1) 0.04 eV below HSE06's conduction-band bottom. Not all of that study's levels are settled.", "At a charge of +1, it has 3 Pt at 2.65 to 2.69 Å, where Se had 3 Pt at 2.48 to 2.53 Å, and lies 0.3 Å off the site. At a charge of 0, with one unpaired electron and 66% of the atoms' spin on one Pt and one Se, it has 3 Pt at 2.66 to 2.84 Å, where Se had 3 Pt at 2.48 to 2.53 Å, and lies 0.4 Å off the site.", "The remaining notes are on the crystal's structure and ground state.", "Without spin–orbit coupling, a narrow gap in r²SCAN of a compound of Sb, Te, Hg or Tl can be too wide as well as too narrow."]}, "run_times": {"this_property": ["Our DFT code, r²SCAN DFPT permittivity and Born charges with their ground state (12 atoms, 5×5×5 k-mesh, 175-point k-mesh for the density and further k-points of its own for the field's response): 1.8 min on 16 vCPUs (AMD EPYC).", "Our DFT code, RPA@r²SCAN dielectric matrix at one q-point with its ground state (12 atoms, 9 k-points, 1,212 empty bands, 150 eV screening cutoff): 39 s on 16 vCPUs (AMD EPYC).", "Our DFT code, DD-RSH-CAM single point, 2 runs (12 atoms, 80 k-points): 82 to 87 s each on 16 vCPUs (AMD EPYC).", "Our DFT code, DD-RSH-CAM's screened stand-in single point with band energies (12 atoms, 80 k-points, bands at 7 k-points): 4.4 min on 16 vCPUs (AMD EPYC).", "Our DFT code, r²SCAN single point, 2 runs (12 atoms): 5 s (36 k-points) and 16 s (150 k-points) on 4 vCPUs.", "Our DFT code, HSE06 single point with band energies (12 atoms, 80 k-points, bands at 7 k-points): 3.2 min on 16 vCPUs (AMD EPYC).", "Our DFT code, HSE06 single point (12 atoms, 80 k-points): 78 s on 16 vCPUs (AMD EPYC).", "Our DFT code, r²SCAN single point with band energies (12 atoms, 80 k-points, bands at 4 k-points): 11 s on 4 vCPUs (AMD EPYC).", "Our DFT code, r²SCAN DFPT Γ-point phonons, permittivity and Born charges with their ground state (12 atoms, 5×5×5 k-mesh, 175-point k-mesh for the density and further k-points of its own for the field's response): 99 s on 16 vCPUs (AMD EPYC).", "pydefect, finite-size charge corrections, 13 runs: 2 to 3 s each on 4 vCPUs, summing to 33 s.", "Our DFT code, DD-RSH-CAM single point of the perfect supercell for the step to the valence-band top (48 atoms, 1 k-point): 22 s on 16 vCPUs (Intel Xeon).", "Our DFT code, DD-RSH-CAM single point with band edges for the step to the valence-band top (12 atoms, 64 k-points): 24 s on 16 vCPUs (Intel Xeon).", "Its runs, timed or not, include those on the perfect crystal, and the semilocal search for the defect's structures."]}}